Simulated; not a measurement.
{"formula": "Ti3PtN", "space_group": "R-3c", "property": "electric field gradients and quadrupole couplings", "method": {"name": "r²SCAN", "program": "dft", "known_error": "In our tests on 74 crystals, 83 quadrupole couplings of various elements lay typically 10% from the measured ones, and within 25% four times in five, though small ones can be far off."}, "notes": ["The gradients are for atoms at rest. Vzz is the tensor's principal value of largest size. A coupling is the size of eQVzz/h, for the isotope's tabulated quadrupole moment Q (Stone, IAEA, INDC(NDS)-0833, 2021).", "Spin–orbit coupling is left out, which can move the gradients at and beside Pt. In our tests it moved some heavy elements' by next to nothing, and Bi's in Bi₂Se₃ by over half."], "caution": "Some of these results are doubtful; see the notes after them.", "structure": {"cell": {"a": 5.798, "c": 14.036}, "sites": [["Ti", "18e", 0.4516, 0, 0.25], ["Pt", "6a", 0, 0, 0.25], ["N", "6b", 0, 0, 0]], "relaxed_in": "r²SCAN", "starting_structure": "a calculated one from the Alexandria database"}, "values": {"sites": {"Ti": {"Vzz_1e21_V_per_m2": -6.51, "asymmetry": 0.1, "isotope": "49Ti", "quadrupole_coupling_size_MHz": 38.9, "highest_NQR_line_MHz": 8.32}, "Pt": {"Vzz_1e21_V_per_m2": null}, "N": {"Vzz_1e21_V_per_m2": 0.12, "asymmetry": 0.0, "Vzz_axis": "along c", "isotope": "14N", "quadrupole_coupling_size_MHz": 0.061, "highest_NQR_line_MHz": 0.046}}}, "ground_state": {"method": "r²SCAN", "program": "dft", "energy_above_hull_meV_per_atom": 0, "magnetic_order": "none"}, "notes_on_the_results": {"notes": ["In 10²¹ V/m², Vzz comes out as −5.33 (asymmetry 0.00) at Pt. That isn't given as a value, since it's what is left of large parts that cancel, on which our codes have disagreed.", "By Löwdin's projections, N's p orbital along the axis of Vzz holds 1.43 electrons, and the two across it 1.44 each on average. These counts move charge from anions to cations, so they compare only between sites with like neighbours, and to about 0.03 electron. In our tests an imbalance of under 0.2 electron followed the gradient poorly.", "At Ti, a coarser mesh of k-points may change the gradient by up to a quarter, or by 0.04 × 10²¹ V/m² where it is small."]}, "run_times": {"this_property": ["r²SCAN single point with electric field gradients, 2 runs (10 atoms): 10 s (11×11×11 k-mesh) and 16 s (14×14×14 k-mesh) on 16 vCPUs (AMD EPYC).", "r²SCAN single point (10 atoms, 9×9×9 k-mesh): 22 s on 4 vCPUs (AMD EPYC).", "Together these used 8.4 vCPU-minutes."]}}